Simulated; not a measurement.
{"formula": "SbOF3", "space_group": "P2_12_12_1", "property": "refractive index and optical absorption", "method": {"name": "r²SCAN by independent particles, moved to HSE06's gap, without excitons, local fields, phonons or spin–orbit coupling", "program": "dft", "known_error": "In our tests on 54 crystals with direct gaps over 1.2 eV, it missed the refractive index measured below the gap by 3% on average, while Abbe numbers were about a quarter too high, and absorption near the edge was often only half the measured."}, "notes": ["If p, d or f levels of Sb form a band edge, spin–orbit coupling mixes them, which can brighten a weak or forbidden transition, though not one that parity forbids.", "The remaining notes are on the crystal's structure and ground state.", "The gap of a halide in r²SCAN is typically 25 to 35% too narrow, by our tests."], "caution": "The crystal's structure or ground state is in some doubt; see the notes after the results.", "structure": {"cell": {"a": 5.196, "b": 5.505, "c": 9.223}, "sites": [["Sb", "4a", 0.148, 0.1438, 0.1136], ["O", "4a", 0.1846, 0.658, 0.4714], ["F", "4a", 0.0412, 0.4528, 0.226], ["F", "4a", 0.0892, 0.8563, 0.7505], ["F", "4a", 0.2582, 0.1584, 0.5409]], "relaxed_in": "r²SCAN", "starting_structure": "a guess, made by putting other elements into another crystal's structure, and relaxing or resizing it with learned potentials"}, "values": {"refractive_index_at_long_wavelengths": 1.62, "electronic_permittivity": 2.62, "refractive_index_at_589_nm": 1.64, "refractive_index_at_589_nm_by_polarisation": {"along a": 1.68, "along b": 1.61, "along c": 1.63}, "birefringence_at_long_wavelengths": 0.066, "birefringence_at_589_nm": 0.074, "abbe_number": 41, "onset_of_direct_absorption_at_1_per_μm_eV": 4.52, "onset_above_band_gap_eV": 0.36, "onset_of_direct_absorption_at_10_per_μm_eV": 5.4, "direct_absorption_at_589_nm_per_μm": 0, "efficiency_of_an_ideal_solar_cell_0.5_μm_thick_by_direct_absorption_percent": 0.0}, "ground_state": {"method": "r²SCAN", "program": "dft", "energy_above_hull_meV_per_atom": 4, "magnetic_order": "none"}, "notes_on_the_results": {"notes": ["Every transition is moved up by 1.17 eV, which makes the least direct gap 4.19 eV, as in HSE06. The band gap in HSE06 is 4.16 eV, and without phonons nothing is absorbed between the two.", "The transition across r²SCAN's least direct gap, at Γ, is weak: its Kane energy 2|p|²/m is 0.10 eV, as a mean over polarisations (0.29 along a, 0.00 along b and 0.00 along c). No transition at that point up to 3.0 eV higher has a mean Kane energy of 1 eV.", "Direct absorption that is under 1 per μm, but can still matter in a thick piece, begins at the least direct gap of 4.19 eV.", "The polarisations' onsets lie close together: their spread, from where one reaches 1 per μm to where all do, is 0.03 eV.", "Up to 11 eV, the mean ε₂, smoothed by 0.1 eV, has peaks of 1.1 at 6.4 eV and 1.1 at 7.7 eV.", "The onsets share the error of HSE06's gap. In our tests on crystals other than halides to which it gave 4 to 6 eV, HSE06 missed 14 measured band gaps by 0.4 eV on average, nearly always too narrow, and 28 edges of absorption by as much, either way.", "The remaining notes are on the crystal's structure and ground state.", "Only estimates put some other structures of this formula higher, so one may still be lower. They rest on stored DFT results in the DFT code's r²SCAN+D4, shifted by a fit to the scale of the DFT code's r²SCAN. Only the shift depends on structures that a learned potential relaxed."]}, "run_times": {"this_property": ["HSE06 single point with band energies (20 atoms, 18 k-points, bands at 7 k-points): 20 s on 16 vCPUs (AMD EPYC).", "r²SCAN single point with independent-particle optics (20 atoms, 64 k-points, 142 bands, k·p interpolation between the k-points): 83 s on 4 vCPUs (AMD EPYC).", "r²SCAN single point with independent-particle optics (20 atoms, 64 k-points, 1 k-point for the optics, 32 empty bands): 35 s on 4 vCPUs (AMD EPYC).", "Together these used 13 vCPU-minutes."]}}